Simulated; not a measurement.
{"formula": "Re2Al", "space_group": "I4/mmm", "property": "relaxed structure and ground state", "method": {"name": "PBEsol", "program": "dft", "in_general": "The crystal is relaxed with density functional theory in a plane-wave PAW code, using PBEsol, a GGA functional, with spin. DFT starts from a learned potential's guess (PET-MAD or PET-OMat) where that lies near the starting structure, and from the starting structure too where the guess goes far. A few collinear magnetic orders are tried wherever a moment survives, and the relaxation keeps the starting symmetry unless such an order lowers it. All this is at 0 K, for perfectly ordered crystals, without zero-point energy, spin–orbit coupling, a Hubbard U or long-range dispersion forces."}, "structure": {"cell": {"a": 2.972, "c": 9.577}, "sites": [["Re", "4e", 0, 0, 0.3309], ["Al", "2a", 0, 0, 0]], "relaxed_in": "PBEsol", "starting_structure": "a calculated one from the Materials Project", "before_relaxation": {"space_group": "I4/mmm", "cell": {"a": 2.994, "c": 9.54}, "sites": [["Re", "4e", 0, 0, 0.331], ["Al", "2a", 0, 0, 0]]}}, "values": {"volume_Å3_per_atom": 14.1, "density_g_per_cm3": 15.68, "formation_energy_eV_per_atom": -0.246, "band_gap_eV": 0.0, "magnetic_order": "none"}, "notes_on_the_results": {"notes": ["Relaxed Re₂Al: space group I4/mmm, 3 atoms in the primitive cell, 14.10 Å³ per atom, 15.68 g/cm³", "Neighbours: Re has 9 Re (4 at 2.61, 4 at 2.97 and 1 at 3.24 Å) and 4 Al at 2.65 Å [1 more Al at 3.17 Å]. Al has 8 Re at 2.65 Å and 4 Al at 2.97 Å.", "Formation energy: −0.246 eV per atom, from hcp Re (space group P6_3/mmc) and fcc Al (space group Fm-3m).", "Magnetism: no moments. No lower state came from starting with parallel spins.", "Band gap (PBEsol): none, so it is a metal. The density of states at the Fermi level, averaged over about 0.1 eV, is 0.46 per eV per atom."]}, "run_times": {"this_calculation": ["PBEsol single point, 4 runs (3 atoms): from 3 s (243 k-points, spin-polarised) to 6 s (800 k-points, spin-polarised, light settings) on 4 vCPUs (Intel Xeon), summing to 20 s.", "PBEsol relaxation, 2 runs (3 atoms): 8 s (972 k-points, 6 steps) and 19 s (6,561 k-points, 4 steps) on 4 vCPUs (Intel Xeon).", "PBEsol single point with band energies (3 atoms, 1,125 k-points, bands at 544 k-points): 7 s on 4 vCPUs (Intel Xeon).", "Together these used 3.6 vCPU-minutes."]}}